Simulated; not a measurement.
{"material": "amorphous C₆₆H₂₆Si₈ at 2.274 g/cm³", "nominal_atomic_percent": {"C": 66.0, "H": 26.0, "Si": 8.0}, "how_its_cells_were_made": "Learned potentials (NEPs) cooled 6 melts of about 123 atoms (starting temperature 3900 to 4000 K) at 8.8 to 140 K/ps, at the stated density. Of several coolings of each, the amorphous one of lowest energy was annealed by the learned potential PET-MAD. The amorphous ones were 6 from NEP89. VASP, in r²SCAN+rVV10 without spin, then relaxed each glass's atoms at 0 K. Springs hindered gas molecules from forming while it was hot. The density is an input. So fast a quench leaves far more dangling bonds than a real film has, and the composition may really crystallise or unmix.", "cell": "Number 6 of 6. One cell's values scatter about the glass's.", "atoms_in_the_cell": {"C": 81, "H": 32, "Si": 10}, "structure": {"method": "A learned potential's quench, last relaxed in r²SCAN+rVV10 by our DFT code.", "cubic_cell_side_angstrom": 9.793, "positions_angstrom": {"C": [[2.76, 1.36, 5.57], [0.23, 2.27, 8.0], [5.02, 7.86, 7.94], [6.68, 7.6, 3.94], [1.08, 5.66, 7.6], [4.36, 5.08, 2.54], [7.14, 3.23, 6.82], [5.35, 2.36, 0.48], [6.41, 8.63, 4.79], [5.63, 5.29, 8.78], [6.01, 6.51, 1.79], [3.86, 5.69, 4.9], [7.39, 6.13, 1.36], [3.3, 8.33, 1.61], [7.77, 2.79, 8.06], [5.04, 1.57, 7.91], [0.14, 2.2, 6.45], [9.29, 9.16, 0.68], [2.41, 2.23, 1.32], [9.08, 3.36, 8.45], [5.1, 9.26, 4.9], [3.04, 6.86, 9.38], [2.11, 6.12, 0.21], [4.66, 8.54, 9.25], [4.14, 1.8, 5.15], [1.69, 2.84, 3.55], [8.06, 4.11, 6.05], [1.57, 0.52, 2.77], [0.25, 0.98, 8.76], [1.13, 5.4, 9.15], [3.69, 7.96, 0.21], [7.45, 9.29, 5.6], [0.04, 8.14, 9.7], [2.34, 0.13, 7.57], [7.78, 2.63, 3.28], [6.96, 9.76, 6.99], [1.64, 8.04, 3.48], [3.72, 2.05, 7.92], [3.24, 3.32, 1.33], [1.56, 6.41, 1.54], [2.46, 8.91, 6.4], [7.95, 0.44, 2.38], [1.08, 9.77, 8.31], [3.89, 6.47, 6.0], [7.23, 1.92, 8.94], [2.11, 7.6, 2.26], [6.71, 6.31, 8.84], [8.52, 3.49, 2.21], [5.07, 0.75, 5.64], [9.43, 3.49, 5.86], [8.9, 4.79, 2.77], [7.78, 6.11, 0.06], [5.13, 5.39, 1.42], [5.63, 0.73, 6.89], [2.26, 9.79, 5.19], [7.17, 1.08, 1.35], [9.17, 0.64, 0.02], [8.37, 1.27, 3.34], [5.08, 4.75, 0.21], [8.39, 5.98, 2.4], [4.64, 5.93, 3.66], [1.83, 9.46, 3.89], [2.59, 1.55, 7.08], [6.28, 2.56, 2.94], [3.39, 4.36, 7.9], [7.42, 8.58, 7.89], [6.09, 1.99, 1.58], [3.19, 4.3, 5.02], [0.77, 8.44, 8.56], [1.78, 1.88, 2.52], [4.42, 3.34, 5.45], [3.41, 4.07, 2.52], [4.29, 3.44, 0.24], [1.44, 2.54, 7.12], [7.9, 1.27, 0.21], [3.65, 3.28, 8.68], [8.43, 8.91, 1.91], [5.82, 1.88, 9.02], [5.74, 6.75, 3.27], [2.66, 3.8, 3.69], [6.46, 7.5, 8.16]], "H": [[9.41, 2.96, 1.88], [3.09, 9.67, 8.32], [5.2, 3.6, 4.72], [7.87, 3.65, 1.35], [5.74, 7.42, 1.23], [6.0, 5.41, 6.23], [5.25, 9.38, 9.61], [7.91, 8.91, 8.8], [4.13, 1.72, 4.05], [7.86, 3.1, 4.24], [0.1, 3.84, 4.95], [9.78, 1.21, 6.02], [1.4, 5.53, 2.18], [2.11, 2.06, 5.1], [9.11, 3.55, 9.52], [5.84, 1.91, 3.69], [8.11, 6.63, 6.12], [7.7, 0.73, 7.23], [0.95, 2.63, 4.3], [9.18, 1.03, 4.01], [9.67, 4.81, 3.54], [2.44, 1.52, 0.5], [5.84, 3.55, 3.02], [6.83, 2.37, 6.22], [7.65, 4.68, 5.22], [3.24, 9.41, 1.69], [7.53, 8.44, 1.47], [4.53, 9.25, 3.97], [4.14, 8.07, 2.26], [1.36, 9.76, 1.87], [7.85, 0.33, 5.04], [1.1, 4.34, 9.4]], "Si": [[1.21, 7.46, 7.01], [4.0, 6.16, 7.96], [2.08, 4.27, 6.67], [5.5, 4.23, 6.98], [0.57, 7.05, 4.65], [8.5, 7.57, 3.34], [9.28, 4.78, 7.24], [4.24, 8.22, 6.27], [9.65, 6.38, 0.36], [8.57, 8.01, 6.41]]}}, "density": {"method": "It's an input.", "g_per_cm3": 2.27}, "pressure": {"method": "The static pressure at that density, in r²SCAN+rVV10 by our DFT code.", "known_error": "It was within 1.5 GPa of VASP's in 19 films. It depends on the quench, and isn't a prediction of a deposited film's stress.", "gpa": 6.9}, "thermal_conductivity": {"method": "Calculated by the harmonic theory of Allen and Feldman, in r²SCAN+rVV10 without spin, by our plane-wave PAW DFT code. That relaxed the cell's atoms again at its volume, to 0.003 eV/Å, and found its force constants by perturbation theory, at 500 eV and the k-point (¼, ¼, ¼). They were interpolated to 4×4×4 wavevectors. The long-ranged forces of the Born charges are left out in this cell, where the filled and empty levels at that k-point, which may be a defect's, lie within 0.5 eV, and the levels there are smeared by 0.05 eV. A mode's diffusivity sums its couplings to the others by the heat flux, and we gave that sum's delta function a Gaussian's standard deviation of 2.4 meV, which is four spacings of the lower half of the modes. The modes have Bose–Einstein statistics, and the structure is frozen at every temperature. Anharmonicity, the long free paths of sound waves, any electrons' heat and a film's interfaces are left out.", "known_error": "It failed its check, and can read far too low. For 17 films of silicon nitride, silicon and carbon at room temperature, it gave a median 0.7 of the measured value, and 0.4 to 1.0 for eight in ten. It told them apart no better than one constant does. Hydrogenated silicon came out at a third of the measured value, and a bulk diamond-like carbon at under a tenth. Three carbon films read 0.8 to 1.5 at room temperature, and 0.4 to 0.9 at 100 K.", "cautions": ["Some of these results are doubtful; see the notes after them."], "at_300_k_w_per_m_k": 1.04, "along_x_y_and_z_at_300_k_w_per_m_k": [0.92, 1.14, 1.05], "by_temperature_w_per_m_k": {"100 K": 0.364, "150 K": 0.583, "200 K": 0.767, "250 K": 0.917, "300 K": 1.04, "400 K": 1.21, "500 K": 1.32, "600 K": 1.4}, "notes_on_the_results": {"cautions": ["In this cell, halving or doubling the Gaussian changes the value at 100 K by 15%."]}}, "run_times": ["r²SCAN+rVV10 relaxation, perturbation theory and Allen–Feldman sums in our DFT code (123 atoms): 492 s on 16 vCPUs (AMD EPYC)."]}